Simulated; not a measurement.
{"formula": "La9Sb5O5", "space_group": "P4/n", "property": "optical response and colour of a metal", "method": {"name": "r²SCAN+rVV10", "program": "dft", "known_error": "In our tests on 21 metals, its reflectance near 633 nm missed the measured one by 4 percentage points in the median, but by 19 to 28 in copper, TiN and AuAl₂, and in an earlier test by 38 in VN."}, "notes": ["The spectrum is that of independent particles, without local fields or spin–orbit coupling. The free electrons' damping isn't calculated, but taken as 0.1 eV. The transitions between bands are smeared by 0.1 eV, and their lifetimes, which would smooth peaks and dips, are left out.", "A reflectance is a flat surface's at normal incidence, and the colour is that of its mirror reflection in daylight. They and ε are means over polarisations. The film is free-standing and has that mean ε, and the sunlight is AM1.5G. The sphere is far smaller than the wavelength, and a value for a range is a mean over photon energy.", "r²SCAN+rVV10 misplaces the f levels of La, so the transitions from or to them are unreliable.", "The lowest plasmon is taken as the first energy at which ε₁ rises through zero with an ε₂ under 2, or under 5 if that zero is sharp. The strongest peak of energy loss can lie far higher."], "values": {"unscreened_plasma_energy_of_free_electrons_eV": 2.06, "least_unscreened_plasma_energy_over_polarisations_eV": 1.22, "polarisation_of_plasmon_and_onset": "across c", "lowest_plasmon_eV": 0.91, "interband_onset_eV": null, "width_of_clear_window_above_plasmon_eV": 0.0, "reflectance_percent": {"450 nm": 33, "550 nm": 34, "633 nm": 32, "650 nm": 31}, "permittivity_at_633_nm": {"ε1": 11, "ε2": 5.0}, "interband_ε2": {"0.5 eV": 3.5, "0.75 eV": 1.9, "1 eV": 1.1, "1.25 eV": 1.3, "1.5 eV": 3.2, "2 eV": 5.4, "3 eV": 8.8, "5 eV": 6.9}, "colour_CIELAB": {"L*": 65, "a*": -1, "b*": 1, "C*": 1}, "sunlight_absorbed_by_an_opaque_piece_percent": 69, "daylight_through_a_10_nm_film_percent": 45, "width_of_hyperbolic_range_eV": 0.2, "absorption_of_a_small_sphere_in_water_um2_per_um3": {"400 to 700 nm": 9.5, "700 to 1350 nm": 2.9}, "mean_interband_ε2_from_800_to_2500_nm": 1.9}, "structure": {"origin_choice": 2, "cell": {"a": 10.423, "c": 9.357}, "sites": [["La", "2c", 0.25, 0.25, 0.169], ["La", "8g", 0.0225, 0.1695, 0.5019], ["La", "8g", 0.0467, 0.6466, 0.1561], ["Sb", "2c", 0.25, 0.25, 0.8085], ["Sb", "8g", 0.0526, 0.6524, 0.7977], ["O", "2c", 0.25, 0.25, 0.4268], ["O", "8g", 0.026, 0.6287, 0.4094]], "relaxed_in": "r²SCAN+rVV10", "starting_structure": "a measured one from the Crystallography Open Database"}, "ground_state": {"method": "r²SCAN+rVV10", "program": "dft", "energy_above_hull_meV_per_atom": 0, "magnetic_order": "none"}, "notes_on_the_results": {"notes": ["The free electrons' plasma energy is 2.06 eV (2.4 across c and 1.2 along c). The plasmon is given for light polarised across c, where the crystal conducts best. With the transitions between bands, the lowest plasmon lies at 0.91 eV, where that polarisation's ε₁ rises through zero and ε₂, with the free electrons' part, is 2.0. By axis, the lowest plasmons are: 0.91 eV across c and none under 8 eV (a zero at 0.48 eV is too damped) along c.", "Up to 8 eV, the mean ε₂ of the transitions between bands has a local peak of 10 at 3.7 eV. For light polarised across c, the ε₂ of the transitions between bands is already over 1 at 0.3 eV, the lowest energy that is looked at, so no onset is given. But it falls under 1 higher up. Counting only energies below 5 eV, it stays there longest from 0.99 eV, and that stretch ends at 1.26 eV. It is over 1 at the plasmon, so no clear window, in which it would stay under 1, opens there.", "Between 0.5 and 5 eV, a small sphere of it in water absorbs with its most prominent peak at 0.80 eV, where its cross-section for each volume is 21 μm² per μm³ and ε is −3.0 + 2.7i for the polarisation that absorbs most. By 5 eV that cross-section has risen further, to 47. The sphere's plasmon needs ε₁ near −3.5 and a small ε₂.", "From 0.61 eV to 0.81 eV the crystal is hyperbolic: ε₁ is negative for one polarisation and positive for another, and in both larger in size than ε₂. The loss matters least at 0.71 eV, where ε is −6.3 + 3.4i across c and 5.2 + 2.8i along c. Its lower end is set by the positive ε₁, and just beyond it ε is 3.4 + 3.7i along c. Its upper end is set by the negative ε₁, and just beyond it ε is −2.4 + 2.6i across c."]}, "run_times": {"this_property": ["r²SCAN+rVV10 single point with independent-particle optics (38 atoms, 54 k-points, 493 empty bands): 2.3 h on 32 vCPUs (AMD EPYC)."]}}